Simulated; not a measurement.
{"formula": "Ag2HgSnTe2Se2", "space_group": "C2", "property": "lattice thermal conductivity", "of": {"temperature_K": 300}, "method": {"name": "the phonons' Boltzmann equation with three-phonon, four-phonon and isotope scattering, and wave-like tunnelling between branches, on forces from r²SCAN+rVV10", "program": "The DFT code, phono3py 4.13 and FourPhonon 1.3, with our own scripts for the force constants", "known_error": "In our tests near 300 K, some in PBEsol, crystals that were too anharmonic for this method or had imaginary modes came out at 0.3 to 4 times the measured value."}, "notes": ["Te and Se are ordered here on sites with like surroundings, over which a real sample may mix them at random. The conductivity is the ordered model's. Scattering by disorder is left out, so the disordered alloy's may be several times lower, above all where it mixes unlike masses.", "Wavevectors q are in the reciprocal axes of the conventional cell.", "The values leave out spin–orbit coupling.", "The remaining notes are on the crystal's structure and ground state.", "r²SCAN+rVV10 puts Cu's and Ag's filled d levels too high, so such a compound's gap is typically 0.6 to 1.1 eV too narrow, and can close.", "With spin–orbit coupling a gap in r²SCAN+rVV10 is usually too narrow, so it needn't be nearer the real one than the gap without."], "caution": "Some of these results are doubtful; see the notes after them.", "structure": {"cell": {"a": 13.912, "b": 6.209, "c": 6.188, "beta": 115.49}, "sites": [["Ag", "4c", 0.248, 0, 0.2865], ["Hg", "2a", 0, 0.5561, 0], ["Sn", "2b", 0, 0.0571, 0.5], ["Te", "4c", 0.1367, 0.7865, 0.861], ["Se", "4c", 0.1193, 0.2726, 0.3583]], "relaxed_in": "r²SCAN+rVV10", "starting_structure": "a calculated one from the Open Quantum Materials Database"}, "values": {"conductivity_W_per_m_K": null}, "ground_state": {"method": "r²SCAN+rVV10", "program": "dft", "energy_above_hull_meV_per_atom": 39, "magnetic_order": "none"}, "notes_on_the_results": {"notes": ["The conductivity isn't settled, since at 300 K the calculated widths of its phonons are on average 10.7% of their frequencies, and we trust this perturbation theory only up to 8%. Without four-phonon scattering, whose calculated rates are unsure once they are so high, the mean width would be 5.5%. The fitted force constants give no imaginary phonon.", "The solution itself came to 0.31 W/(m K), as a mean over directions. That and the figures below may be far off, and count as no values. In our tests, crystals that were too anharmonic mostly came out at 0.4 to 0.9 times their measured conductivities, but CuI at 4 times. The force constants were fitted to the forces in 178 randomly displaced supercells, without the long-range forces of Born charges, for which the crystal's gap in r²SCAN+rVV10 is too narrow.", "By direction, the solution came to 0.33 W/(m K) along a, 0.30 along b and 0.32 along c, and its principal values are 0.30, 0.30 and 0.34. The lowest lies along b.", "The heat capacity is 1.34 MJ/(m³ K). In displacements as large as classical thermal motion's, the cubic forces are 26% of the harmonic ones. The strongest bonds set that figure, which says little of a loosely held atom. Over all the modes, most of which carry little heat, the phonons' widths are on average 10.7% of their frequencies, and would be 5.5% without four-phonon scattering. Four-phonon collisions make 41% of the scattering of those that carry the heat.", "Half of the heat is carried by phonons below 16 cm⁻¹, and nine tenths below 76, in a spectrum that reaches 228 and whose widest gap runs from 102 to 120. Half is carried by free paths of over 4.5 nm, in modes that hold 0.62% of the heat capacity. Half is carried by phonons that are faster than 1.3 km/s, and half by those that live longer than 4.4 ps. These medians follow whichever modes still carry the heat, so more scattering can raise them.", "By frequency, in steps of 10 cm⁻¹ from zero, the shares of the heat are 28, 26, 9, 5, 4, 5, 8, 7 and 4%, with 3% above 90. By branch, counted from the lowest at each wavevector, the first 6 carry 30, 23, 5, 3, 3 and 4%, and the other 18 together 32%.", "These are the 8 modes with the largest shares of the heat on this mesh of 1,210 wavevectors, each with its number of equivalent wavevectors, its frequency, speed and lifetime, and their joint share: branch 1 at q = (1/5, 0, 0), ×2, 8 cm⁻¹, 1.5 km/s, 58 ps, 3.3%; branch 1 at q = (0, 0, 1/11), ×2, 5 cm⁻¹, 1.4 km/s, 57 ps, 3.1%; branch 1 at q = (1/5, 0, −1/11), ×2, 6 cm⁻¹, 1.4 km/s, 58 ps, 3.0%; branch 2 at q = (0, 1/11, 1/11), ×4, 10 cm⁻¹, 1.5 km/s, 27 ps, 2.8%; branch 2 at q = (1/5, 0, 0), ×2, 9 cm⁻¹, 1.5 km/s, 46 ps, 2.7%; branch 2 at q = (1/5, 0, −1/11), ×2, 10 cm⁻¹, 1.6 km/s, 37 ps, 2.5%; branch 1 at q = (0, 1/11, 0), ×2, 7 cm⁻¹, 1.5 km/s, 44 ps, 2.4%; branch 2 at q = (0, 0, 1/11), ×2, 8 cm⁻¹, 1.4 km/s, 48 ps, 2.4%. The modes nearest Γ also stand for the longer waves that the mesh misses, so their shares, and those of the lowest frequencies, depend on the mesh. The four-phonon rates are sampled at random, so the lifetime and share of a mode that is scattered mostly that way can be far off.", "It would be 70% higher without four-phonon scattering, the same with one isotope of each element, and the same by relaxation times, which treat every collision as resisting the flow. Tunnelling between modes gives 36% of it, or 0.11 W/(m K), which is left out of the shares of the heat above. Our own correction for the longest sound waves, which phono3py's mesh samples poorly, gives 9% of the conductivity. In grains of 100 nm, whose walls scatter every phonon, it is 0.28 W/(m K), or 90% as much. Of the heat in those grains, tunnelling aside, half is carried below 24 cm⁻¹ and nine tenths below 78, and the lowest three branches carry 50%. With the bulk crystal's tunnelling, the conductivity within such a grain is 0.29 W/(m K) along a, 0.27 along b and 0.28 along c. Tunnelling isn't calculated again for the mean values without four-phonon scattering, with one isotope of each element and in grains, but is held at 0.11 W/(m K).", "By the fitted force constants, the lowest optical mode at Γ is 17 cm⁻¹, with 43% of its kinetic energy on Hg, 30% on Ag and 17% on Te; and the lowest mode of the waves that double the cell, at the zone-boundary point q = (1, 0, 0), is 11 cm⁻¹, with 67% of its kinetic energy on Ag, 20% on Te and 12% on Se. Under 40 cm⁻¹ the fit can be off by tens of cm⁻¹, and can hide a weak instability.", "At 300 K its phonons are strongly damped. Heat then also shifts their frequencies, which is left out, and can change the value by a third or more.", "In its harmonic spectrum, by frozen waves, a mode at Γ or on the zone's boundary is too soft, beside the calculation's noise, to be sure of its frequency or that it's real.", "The remaining notes are on the crystal's structure and ground state.", "The crystal's relaxation moved far from the starting structure."]}, "run_times": {"this_property": ["Drawing of randomly displaced supercells: 2 s on 4 vCPUs (AMD EPYC).", "r²SCAN+rVV10 single point, 182 runs: from 17 s (32 atoms, 16 k-points) to 72 s (40 atoms, 3×3×3 k-mesh) on 16 vCPUs (AMD EPYC), summing to 1.8 h.", "phono3py and FourPhonon, phonon Boltzmann transport with three-phonon scattering and randomly sampled four-phonon processes, after a fit of force constants to given forces (8 atoms, 1,210 three-phonon q-points): 4.6 min on 16 vCPUs (AMD EPYC).", "Together these used 30 vCPU-hours."]}}